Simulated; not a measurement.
{"formula": "CdNpBr6", "space_group": "C2/m", "property": "orbital make-up of the electronic states", "method": {"name": "r²SCAN+rVV10, with Löwdin's projections of the states", "program": "our DFT code", "known_error": "In our tests on 61 crystals, our DFT code and VASP agreed within 0.05 eV on a centre and 1 point on a share nine times in ten, but another choice of orbitals often changes a share by 10 to 60% of itself, and typically moves a centre by 0.1 eV, or by 0.3 for an early metal's d and 0.7 for a metal's p."}, "notes": ["Our DFT code projects the states on free atoms' orbitals, made orthogonal by Löwdin's method, and our own script averages over energy, so counts and shares are approximate.", "A shell's centre is the mean energy of the middle 80% of its filled states, over all its element's atoms, and its marks are the means around their 10% and 90% points. Its count includes its share of the bonds, so a formally empty shell has one too.", "In our tests against measurement (in arXiv:1505.05245 and arXiv:2007.11150), r²SCAN put the d states of Zn and Cd 1.6 to 3.2 eV too high.", "In reality the 5f states of Np are much changed by spin–orbit coupling and by correlation, which are left out, so their figures are only a rough guide.", "The shares of the highest filled and the lowest empty state are means over any states that are degenerate with them. Those within 0.3 eV can differ, since a flatter band nearby can outweigh that state.", "The rest of the states lies in shells that aren't named, such as most elements' outer s, or in no orbital, as between the atoms. Most metals' empty p shells aren't projected on, so their neighbours' counts and shares take in part of that weight.", "The d shell of Np is wide enough to take in part of the neighbours' states, so its weight in the filled states can be too high.", "These states are calculated without spin–orbit coupling, which would split Br 4p.", "The remaining notes are on the crystal's structure and ground state.", "A partly filled 5f shell has several states in r²SCAN, and a calculation can end in one that is up to 0.1 eV per atom above the lowest, with another gap and another ranking of the magnetic orders.", "The ground state's moments on neptunium are the spins alone, without the orbital moments that spin–orbit coupling brings. The real moments on neptunium, and their order, may be quite different, or they may vanish.", "r²SCAN puts the filled 5f levels of neptunium too high and the empty ones too low, so the real gap may be much wider than r²SCAN's, as it was by 1.5 to 2 eV in our tests of three dioxides.", "r²SCAN+rVV10 can choose the wrong magnetic order, or give one to a crystal that really has none."], "values": {"filled_shells": {"Cd 4d": {"electrons_per_atom": 10.0, "centre_eV": -7.58, "lower_mark_eV": -7.7, "upper_mark_eV": -7.5}, "Np 6d": {"electrons_per_atom": 2.2, "centre_eV": null, "lower_mark_eV": null, "upper_mark_eV": -1.5}, "Np 5f": {"electrons_per_atom": 3.9, "centre_eV": -0.67, "lower_mark_eV": -1.7, "upper_mark_eV": -0.1}, "Br 4p": {"electrons_per_atom": 5.3, "centre_eV": -1.68, "lower_mark_eV": -3.2, "upper_mark_eV": -0.5}}, "shares_within_0.3_eV_of_the_valence_band_top_percent": {"Np 5f": 63, "Br 4p": 36, "the rest": 1}, "shares_within_0.3_eV_of_the_conduction_band_bottom_percent": {"Np 5f": 82, "Br 4p": 16, "the rest": 2}, "shares_of_the_highest_filled_state_percent": {"Np 5f": 54, "Br 4p": 45}, "shares_of_the_lowest_empty_state_percent": {"Np 5f": 85, "Br 4p": 11, "the rest": 4}}, "structure": {"cell": {"a": 6.828, "b": 11.71, "c": 6.827, "beta": 109.44}, "sites": [["Cd", "2a", 0, 0, 0], ["Np", "2d", 0, 0.5, 0.5], ["Br", "4i", 0.2548, 0, 0.7444], ["Br", "8j", 0.2466, 0.1656, 0.2461]], "relaxed_in": "r²SCAN+rVV10", "starting_structure": "a calculated one from the Alexandria database"}, "ground_state": {"method": "r²SCAN+rVV10", "program": "our DFT code", "energy_above_hull_meV_per_atom": 20, "magnetic_order": "antiferromagnetic"}, "repeats": [{"of": "the analysis of the shells", "report": ["Where the record gives no value, any figure that this repeat has for it isn't a value either.", "Our own script projected VASP's r²SCAN+rVV10 states of our DFT code's structure on free atoms' orbitals, made orthogonal by Löwdin's method, so counts and shares are approximate.", "Against our DFT code on the same structure, VASP finds a gap of 1.07 eV in place of 1.53.", "Filled states per atom, of the shells that this analysis covers, with their centre, and in brackets their mean energies around the 10% and the 90% mark: Cd 4d, 10.0 electrons at −7.76 eV (−7.86 to −7.70); Np 6d, 2.2 electrons at −4.38 eV (−14.30 to −1.76); Np 5f, 3.9 electrons at −0.87 eV (−2.01 to −0.14); Br 4p, 5.3 electrons at −1.95 eV (−3.43 to −0.83).", "Energies are from the valence-band top, and states are counted down to −12 eV, or −17 for Cd 4d, Np 6d and Br 4p. A shell may have gaps between its marks, and a little weight in a distant band can pull either one far out. The d shell of Np is wide enough to take in part of its neighbours' states, so its count can be too high.", "In reality the 5f states of Np are much changed by spin–orbit coupling and by correlation, which are left out, so their figures are only a rough guide."]}, {"of": "the analysis of the band edges", "report": ["Where the record gives no value, any figure that this repeat has for it isn't a value either.", "Our own script projected VASP's r²SCAN+rVV10 states of our DFT code's structure on free atoms' orbitals, made orthogonal by Löwdin's method, so counts and shares are approximate.", "Against our DFT code on the same structure, VASP finds a gap of 1.07 eV in place of 1.53.", "States within 0.3 eV of the valence-band top: 68% Np 5f and 30% Br 4p. The highest filled state itself is 61% Np 5f and 38% Br 4p.", "States within 0.3 eV of the conduction-band bottom: 84% Np 5f and 15% Br 4p. The lowest empty state itself is 87% Np 5f and 12% Br 4p.", "The analysis covers only Cd 4d, Np 6d, Np 5f and Br 4p, so any other shell, such as the s of Cd and Np, counts among the other orbitals, however large its part.", "In reality the 5f states of Np are much changed by spin–orbit coupling and by correlation, which are left out, so their figures are only a rough guide."]}], "notes_on_the_results": {"notes": ["Part of Np 6d lies far down, among the s bands, which pull its lower mark down to −14.0 eV, and can pull its centre too, which comes out at −4.18 eV, so neither is given as a value.", "Energies are from the valence-band top, and states are counted down to −12 eV, or −17 for Cd 4d, Np 6d and Br 4p. A shell may have gaps between its marks, so its centre is a mean and needn't be a level. Weight in a distant band can pull a mark far out, and the centre too."]}, "run_times": {"this_property": ["Our DFT code, r²SCAN+rVV10 single point with density of states (16 atoms, 48 k-points, 405-point k-mesh for the density of states, spin-polarised): 3.0 min on 16 vCPUs (Intel Xeon)."]}}